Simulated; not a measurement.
{"formula": "LaPt2GaSi", "space_group": "P4/nmm", "property": "relaxed structure and formation energy", "method": {"name": "r²SCAN", "program": "our DFT code", "known_error": "On alloys and other crystals with few anions or none in our tests, it missed measured formation enthalpies by 0.05 eV per atom and volumes by 1.5% on average. Its competing phases and elements may have used any of our builds. Put on one zero, their energies agreed within 0.13 meV per atom in nine of ten, but about one magnetic run in fifty ended in another state."}, "notes": ["A learned potential took the relaxation's first steps, and DFT finished it. No distortion of lower symmetry was looked for, except any that an order of spins or orbitals brings, so the crystal may be unstable against one.", "The values with spin–orbit coupling rest on a further run, with no atom moved. All the others leave it out. In our tests on six compounds, our DFT code and VASP differed by 0.01 eV per atom on average in the coupling's effect on the formation energy.", "The hull is built from a list of measured and predicted phases of these elements, in the same method. Most of those were relaxed by a learned potential and then loosely by DFT, which in a few left the potential's cell as it was.", "In our tests the cohesive energies of 22 transition metals missed by 0.4 eV per atom on average, and a compound carries its elements' errors in proportion.", "The states at the Fermi level are averaged over about 0.1 eV.", "A label such as Pt1 counts that element's sites, in the structure's order.", "The formation energy is relative to double hcp La, fcc Pt, α-Ga and diamond Si.", "Our list of phases has no other structure of this formula, so none was compared."], "structure": {"origin_choice": 2, "cell": {"a": 4.305, "c": 10.169}, "sites": [["La", "2c", 0.25, 0.25, 0.252], ["Pt", "2a", 0.75, 0.25, 0], ["Pt", "2c", 0.25, 0.25, 0.641], ["Ga", "2b", 0.75, 0.25, 0.5], ["Si", "2c", 0.25, 0.25, 0.876]], "relaxed_in": "r²SCAN", "before_relaxation": {"source": "a calculated one from the Open Quantum Materials Database", "space_group": "P4/nmm", "origin_choice": 2, "cell": {"a": 4.327, "c": 10.209}, "sites": [["La", "2c", 0.25, 0.25, 0.2516], ["Pt", "2a", 0.75, 0.25, 0], ["Pt", "2c", 0.25, 0.25, 0.6423], ["Ga", "2b", 0.75, 0.25, 0.5], ["Si", "2c", 0.25, 0.25, 0.8767]]}}, "values": {"formation_energy_eV_per_atom": -1.154, "energy_above_hull_meV_per_atom": 0, "cohesive_energy_eV_per_atom": 5.71, "band_gap_eV": 0.0, "states_at_fermi_level_per_eV_per_atom": 0.52, "unenhanced_sommerfeld_coefficient_mJ_per_K2_per_mol_of_atoms": 1.24, "density_g_per_cm3": 11.05, "volume_Å3_per_atom": 18.85, "magnetic_order": "none", "formation_energy_with_spin_orbit_eV_per_atom": -1.14, "band_gap_with_spin_orbit_eV": 0.0, "states_at_fermi_level_with_spin_orbit_per_eV_per_atom": 0.56, "dimensions_of_bonding": 3, "is_polar": false, "nearest_neighbours_Å": {"Pt–Si": 2.39, "Pt–Ga": 2.59, "La–Pt": 3.23}, "neighbours": {"La": "8 Pt (4 at 3.23 and 4 at 3.35 Å), 4 Si at 3.31 Å and 4 Ga at 3.32 Å [1 more Si at 3.82 Å]", "Pt1": "4 Si at 2.49 Å, 4 Pt at 3.04 Å and 4 La at 3.35 Å", "Pt2": "1 Si at 2.39 Å, 4 Ga at 2.59 Å and 4 La at 3.23 Å", "Ga": "4 Pt at 2.59 Å, 4 Ga at 3.04 Å and 4 La at 3.32 Å [distorted cuboctahedron]", "Si": "5 Pt (1 at 2.39 and 4 at 2.49 Å) and 4 La at 3.31 Å [1 more La at 3.82 Å]"}, "shortest_distances_of_other_pairs_Å": {"Si–Si": 3.95}, "lowest_mixture_of_other_formulas": [{"formula": "La2Pt4GaSi3", "space_group": "P-4m2", "share_of_atoms": 0.667, "formation_energy_eV_per_atom": -1.169, "structure_is_from": "Alexandria"}, {"formula": "LaPt2Ga2", "space_group": "P4/nmm", "share_of_atoms": 0.333, "formation_energy_eV_per_atom": -1.074, "structure_is_by_analogy": true}], "energy_above_that_mixture_meV_per_atom": -16}, "notes_on_the_results": {"notes": ["The relaxed crystal is itself among the listed phases, one from OQMD.", "No lower state came from starting with parallel or opposed spins."]}, "run_times": {"relaxation_and_ground_state": ["The learned potential PET-MAD, first guess at the structure, which DFT may not use (10 atoms): 21 s on 4 vCPUs (AMD EPYC).", "Our DFT code, r²SCAN single point, 9 runs (10 atoms): from 6 s (64 k-points, spin-polarised) to 26 s (192 k-points, spin-polarised, light settings) on 4 vCPUs, summing to 97 s.", "Our DFT code, r²SCAN single point, 3 runs (20 atoms, spin-polarised, light settings): from 16 s (100 k-points) to 20 s (96 k-points) on 16 vCPUs, summing to 53 s.", "Our DFT code, r²SCAN relaxation (10 atoms, 196 k-points, 5 steps): 11 s on 4 vCPUs (AMD EPYC 9R45).", "Our DFT code, r²SCAN single point with band energies (10 atoms, 256 k-points, bands at 126 k-points): 30 s on 4 vCPUs (Intel Xeon Platinum 8259CL).", "Our DFT code, r²SCAN single point with density of states (10 atoms, 147 k-points, 1,176-point k-mesh for the density of states): 20 s on 4 vCPUs (Intel Xeon 6975P-C).", "Our DFT code, r²SCAN+SOC single point with density of states (10 atoms, 147 k-points, 1,176-point k-mesh for the density of states): 30 s on 16 vCPUs (AMD EPYC).", "Together these used 34 vCPU-minutes."]}}